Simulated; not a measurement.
{"formula": "Ca3SiO4Br2", "space_group": "P-1", "property": "Seebeck coefficient against doping and temperature", "of": {"carriers": "electrons"}, "method": {"name": "Boltzmann equation at a constant relaxation time, on r²SCAN's bands with spin–orbit coupling", "program": "The DFT code and BoltzTraP2 26.3.1", "known_error": "In our only tests with gaps over 1 eV in r²SCAN, on three oxides and TiCoSb, whose gaps reach 2.2 eV, it fell short of all 14 measured coefficients, typically by a third."}, "notes": ["BoltzTraP2 interpolated the bands from 211 k-points that symmetry leaves distinct, and misses further points near the edges by about 1 meV.", "Each mass is that of one parabolic band with as many electrons and the same conductivity or Seebeck coefficient.", "The values without an axis are for grains of all orientations side by side. In so low a symmetry the axes are the conductivity's principal ones, which are found anew at each doping and temperature.", "While one sign of carrier conducts, the coefficient depends on how the relaxation time changes with energy, and not on its length. The second set of values has scattering in proportion to the density of states, which in doped crystals missed measurements by more, nearly always falling short, and sometimes had the wrong sign.", "The highest power factor is sought among the dopings of 10¹⁷ to 10²¹ per cm³ that give the coefficient the carriers' own sign, and leave the Fermi level within 0.5 eV of the gap.", "Doping only moves the Fermi level in the static crystal's bands, which is crude at 10²¹ per cm³. Phonon drag and polarons are left out, and whether the crystal can be so doped or so heated isn't calculated.", "The remaining notes are on the crystal's structure and ground state.", "The gap in r²SCAN is typically 20 to 30% too narrow, by our tests."], "caution": "Some of these results are doubtful; see the notes after them.", "values": {"net_doping_per_cm3": [1e+18, 1e+19, 1e+20, 1e+21], "seebeck_coefficient_microvolt_per_K": {"300 K": [-378, -190, -59, null], "600 K": [-469, -275, -109, null], "900 K": [-525, -328, -150, null]}, "seebeck_coefficient_with_scattering_by_density_of_states_microvolt_per_K": {"300 K": [-328, -147, -35, null], "600 K": [-417, -225, -70, null], "900 K": [-469, -274, -99, null]}, "seebeck_coefficient_by_axis_microvolt_per_K": {"best conducting": {"300 K": [-378, -190, -60, null], "600 K": [-470, -276, -111, null], "900 K": [-527, -331, -153, null]}, "second": {"300 K": [-378, -190, -60, null], "600 K": [-470, -276, -110, null], "900 K": [-524, -328, -148, null]}, "third": {"300 K": [-377, -189, -57, null], "600 K": [-467, -272, -105, null], "900 K": [-522, -325, -147, null]}}, "conductivity_over_relaxation_time_1e18_per_ohm_m_s": {"300 K": [0.068, 0.67, 6.1, null], "600 K": [0.064, 0.64, 6.0, null], "900 K": [0.06, 0.6, 5.6, null]}, "conductivity_over_relaxation_time_by_axis_1e18_per_ohm_m_s": {"best conducting": {"300 K": [0.076, 0.75, 7.0, null], "600 K": [0.073, 0.72, 6.8, null], "900 K": [0.069, 0.68, 6.4, null]}, "second": {"300 K": [0.066, 0.65, 6.0, null], "600 K": [0.063, 0.63, 5.9, null], "900 K": [0.059, 0.59, 5.5, null]}, "third": {"300 K": [0.06, 0.6, 5.3, null], "600 K": [0.057, 0.56, 5.2, null], "900 K": [0.053, 0.52, 4.8, null]}}, "fermi_level_above_the_conduction_band_bottom_eV": {"300 K": [-0.05, 0.02, 0.18, null], "600 K": [-0.15, -0.02, 0.17, null], "900 K": [-0.28, -0.1, 0.14, null]}, "conductivity_mass_in_electron_masses": {"300 K": [0.42, 0.42, 0.46, null], "600 K": [0.44, 0.44, 0.47, null], "900 K": [0.47, 0.47, 0.51, null]}, "seebeck_mass_in_electron_masses": {"300 K": [0.41, 0.41, 0.43, null], "600 K": [0.41, 0.42, 0.43, null], "900 K": [0.42, 0.43, 0.44, null]}, "highest_power_factor_over_relaxation_time_1e10_W_per_m_K2_s": {"300 K": 2.6, "600 K": 7.2, "900 K": 12}, "doping_at_that_power_factor_per_cm3": {"300 K": 2e+19, "600 K": 7e+19, "900 K": 1e+20}, "seebeck_coefficient_at_that_power_factor_microvolt_per_K": {"300 K": -138, "600 K": -132, "900 K": -144}, "gap_of_these_bands_eV": 5.12}, "structure": {"cell": {"a": 5.962, "b": 7.598, "c": 8.407, "alpha": 103.02, "beta": 104.9, "gamma": 90.15}, "sites": [["Ca", "2i", 0.1231, 0.26, 0.0298], ["Ca", "2i", 0.3172, 0.9232, 0.7003], ["Ca", "2i", 0.321, 0.4252, 0.6988], ["Si", "2i", 0.3782, 0.746, 0.9876], ["O", "2i", 0.2145, 0.9142, 0.9665], ["O", "2i", 0.2169, 0.566, 0.9684], ["O", "2i", 0.3991, 0.2108, 0.8447], ["O", "2i", 0.4902, 0.7053, 0.8231], ["Br", "2i", 0.2055, 0.6011, 0.3963], ["Br", "2i", 0.2116, 0.0971, 0.3994]], "relaxed_in": "r²SCAN", "starting_structure": "a calculated one from the Materials Cloud three-dimensional crystals database, as copied in the data set Massive Atomic Diversity"}, "ground_state": {"method": "r²SCAN", "program": "dft", "energy_above_hull_meV_per_atom": 17, "magnetic_order": "none"}, "notes_on_the_results": {"notes": ["The bands have a gap of 5.12 eV, against a gap of 5.17 eV without spin–orbit coupling.", "Within 0.3 eV of their bottom, the conduction bands have minima at Γ (one valley).", "A null Seebeck coefficient at one doping is where the Fermi level would lie over 0.5 eV beyond the gap, which wasn't calculated.", "The remaining notes are on the crystal's structure and ground state.", "The crystal lies 17 meV per atom above another structure of this formula, one built by analogy with a form of Ca₃SiO₄Cl₂, in space group P2_1/c."]}, "run_times": {"this_property": ["r²SCAN+SOC single point with band energies, 3 runs (20 atoms, 36 k-points): from 32 s (bands at 61 k-points) to 82 s (bands at 129 k-points) on 16 vCPUs, summing to 2.5 min.", "BoltzTraP2, band interpolation and Boltzmann transport (20 atoms, 17 bands, 211 irreducible k-points): 7 s on 4 vCPUs (Intel Xeon).", "BoltzTraP2, band interpolation and search for valleys (20 atoms, 17 bands, 211 irreducible k-points): 3 s on 4 vCPUs (Intel Xeon).", "Together these used 40 vCPU-minutes."]}}